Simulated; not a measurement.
{"formula": "ZnInGeAs3", "space_group": "Cm", "property": "point defect", "of": {"defect": "C on As's site", "site": ["As", "2a", 0.5065, 0, 0.229]}, "method": {"name": "HSE06 supercell at one k-point, with the atoms held where r²SCAN+rVV10 left them after a search in PBEsol, and corrected for its size", "program": "VASP 6.6.1, with our DFT code for the band gap and the permittivities, and pydefect 0.10.1 for the correction", "known_error": "Only two deep acceptors' levels were checked, which were 0.06 and 0.13 eV deeper than measured; those tests had no host whose gap r²SCAN closes."}, "notes": ["A shallow level's depth isn't the hybrid's own, since the model takes its mass and permittivity from the study in r²SCAN."], "caution": "Some of these results are doubtful; see the notes after them.", "structure": {"cell": {"a": 13.531, "b": 4.082, "c": 5.804, "beta": 115.29}, "sites": [["Zn", "2a", 0, 0, 0], ["In", "2a", 0.3321, 0, 0.3172], ["Ge", "2a", 0.662, 0, 0.6373], ["As", "2a", 0.1545, 0, 0.8793], ["As", "2a", 0.5065, 0, 0.229], ["As", "2a", 0.8328, 0, 0.5982]], "relaxed_in": "r²SCAN+rVV10", "starting_structure": "a calculated one from the Alexandria database"}, "values": {"host_band_gap_eV": 0.3, "stable_charges": [0, -1], "transition_levels": [{"charges": "0/-1", "above_valence_band_eV": 0.04, "below_conduction_band_eV": 0.26, "kind": "shallow acceptor"}]}, "ground_state": {"method": "r²SCAN+rVV10", "program": "our DFT code", "energy_above_hull_meV_per_atom": 26, "magnetic_order": "none"}, "notes_on_the_results": {"notes": ["Charges from +1 to −1 were calculated, in a supercell of 48 atoms whose images lie 10.0 Å apart. There, at one mean-value k-point, away from Γ, VASP relaxed twelve defect structures with PBEsol, and then, with r²SCAN+rVV10, the best at each charge that the defect held. A relaxation stops, often at its first step in the second functional, once it is predicted to gain under 4 meV more in the first or 8 meV in the second, and that gain is counted. One that runs out of steps may have up to 50 meV left. The size correction (after Kumagai and Oba) uses a static permittivity of 14.4 to 15.1 by axis, from our DFT code's perturbation theory with r²SCAN. That functional gives this crystal next to no gap, so the permittivity is a rough one, from a coarse k-mesh that avoids the points of high symmetry. Of three sites it is on the one that is lowest at a charge of −1, by 0.01 and 0.19 eV in PBEsol. Its other charges were started only there, and on another site its levels may differ.", "VASP then ran HSE06 on two of the defect's structures and on the perfect cell, with the atoms held. Those are the states that were stable in r²SCAN or might become so, and the hybrid hasn't tested any other charge. The valence-band top is the perfect cell's highest level, moved by r²SCAN's step from its k-point to the true top, and the gap of 0.3 eV is HSE06's by our DFT code.", "As the Fermi level rises through the gap, the defect's charge goes from 0 to −1. (0/−1) is shallow: no deeper state of its hole was found, and a hydrogen-like model with a calculated band mass of 0.69 free-electron masses binds it by roughly 0.044 eV. No positive state was found to be stable in the gap.", "Counting from the valence-band top, the study from r²SCAN+rVV10's energies, in the same gap, has (0/−1) shallow, about 0.044 eV from the valence-band top by a hydrogen-like model.", "At a charge of −1, it has 1 Ge at 1.94 Å, 2 Zn at 2.02 Å and 1 In at 2.24 Å, where As had 1 Ge at 2.40 Å, 2 Zn at 2.42 Å and 1 In at 2.62 Å.", "In HSE06 some of the charge is in a band at a charge of 0, so that state is left out.", "These further numbers aren't settled. A state at a charge of 0 isn't counted, since some of the charge is in a band. If it is counted, then by HSE06's own states, at 0 and −1, (0/−1) lies 0.40 eV inside the valence band. The energy of so spread a hole depends on the cell. At its one k-point, the perfect crystal's highest filled level lies 0.65 eV below the valence-band top, and the hole gains up to 0.11 eV by exchange with itself.", "With so narrow a gap in r²SCAN the bands are far from parabolic, so the band mass is rough, and so is a shallow level's depth. Only the nearest neighbours are listed, so longer bonds may be left out.", "In r²SCAN+rVV10 the crystal's bands meet or nearly do, so its step to the valence-band top is rough.", "The remaining notes are on the crystal's structure and ground state.", "The ground state's bands, in r²SCAN+rVV10, touch or overlap only slightly, and that functional can close a real gap."]}, "run_times": {"this_property": ["Our DFT code, r²SCAN single point, 2 runs (6 atoms): 9 s (64 k-points) and 33 s (576 k-points) on 4 vCPUs.", "Our DFT code, r²SCAN single point with band energies, 2 runs (6 atoms, 320 k-points): 16 s (bands at 414 k-points) and 26 s (bands at 1,353 k-points) on 16 vCPUs (AMD EPYC).", "Our DFT code, r²SCAN single point with band energies, 2 runs (6 atoms): 9 s (135 k-points, bands at 4 k-points) and 12 s (320 k-points, bands at 15 k-points) on 4 vCPUs (AMD EPYC).", "Our DFT code, HSE06 single point with band energies, 4 runs (6 atoms, 135 k-points): from 96 s (bands at 4 k-points) to 2.7 min (bands at 6 k-points) on 16 vCPUs (AMD EPYC), summing to 9.1 min.", "Our DFT code, r²SCAN DFPT permittivity and Born charges with their ground state (6 atoms, 72 k-points): 81 s on 16 vCPUs (AMD EPYC).", "Our DFT code, r²SCAN DFPT Γ-point phonons with their ground state (6 atoms, 72 k-points): 6.0 min on 16 vCPUs (AMD EPYC).", "pydefect, finite-size charge corrections, 12 runs: 2 to 3 s each on 4 vCPUs, summing to 25 s.", "Its runs, timed or not, include those on the perfect crystal, and the semilocal search for the defect's structures."]}}